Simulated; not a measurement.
{"formula": "Ca5Y", "space_group": "P4/mmm", "property": "relaxed structure and formation energy", "method": {"name": "r²SCAN", "program": "dft", "known_error": "On alloys and other crystals with few anions or none in our tests, it missed measured formation enthalpies by 0.05 eV per atom and volumes by 1.5% on average. Its competing phases and elements may have used any of our builds. Put on one zero, their energies agreed within 0.13 meV per atom in nine of ten, but about one magnetic run in fifty ended in another state."}, "notes": ["A learned potential took the relaxation's first steps, and DFT finished it. No distortion of lower symmetry was looked for, except any that an order of spins or orbitals brings, so the crystal may be unstable against one.", "The hull is built from a list of measured and predicted phases of these elements, in the same method. Most of those were relaxed by a learned potential and then loosely by DFT, which in a few left the potential's cell as it was.", "In our tests the cohesive energies of 22 transition metals missed by 0.4 eV per atom on average, and a compound carries its elements' errors in proportion.", "The states at the Fermi level are averaged over about 0.1 eV.", "A label such as Ca1 counts that element's sites, in the structure's order.", "The formation energy is relative to fcc Ca and hcp Y (ferromagnetic in r²SCAN, unlike the real metal; the moments lower that metal by about 40 meV per Y atom).", "Our list of phases has no other structure of this formula, so none was compared.", "r²SCAN can give a metal moments that are too large, or that the real one lacks, and can choose the wrong order."], "caution": "Some of these results are doubtful; see the notes after them.", "values": {"formation_energy_eV_per_atom": 0.052, "energy_above_hull_meV_per_atom": 52, "cohesive_energy_eV_per_atom": 2.37, "band_gap_eV": 0.0, "states_at_fermi_level_per_eV_per_atom": 1.09, "unenhanced_sommerfeld_coefficient_mJ_per_K2_per_mol_of_atoms": 2.57, "density_g_per_cm3": 1.95, "volume_Å3_per_atom": 41.15, "magnetic_order": "antiferromagnetic", "kind_of_order_is_decided_in_this_method": true, "net_moment_μB_per_formula_unit": 0.0, "dimensions_of_bonding": 3, "is_polar": false, "nearest_neighbours_Å": {"Ca–Y": 3.73, "Ca–Ca": 3.88}, "neighbours": {"Ca1": "12 Ca (4 at 3.88 and 8 at 3.95 Å) [cuboctahedron]", "Ca2": "4 Y at 3.73 Å and 8 Ca (4 at 3.88 and 4 at 3.95 Å) [cuboctahedron]", "Ca3": "12 Ca (4 at 3.88 and 8 at 3.95 Å) [cuboctahedron]", "Y": "8 Ca at 3.73 Å and 4 Y at 3.88 Å [cuboctahedron]"}, "lowest_mixture_of_other_formulas": [{"formula": "Ca", "share_of_atoms": 0.833}, {"formula": "Y", "share_of_atoms": 0.167}], "energy_above_that_mixture_meV_per_atom": 52}, "structure": {"cell": {"a": 3.876, "c": 16.432}, "sites": [["Ca", "1a", 0, 0, 0], ["Ca", "2g", 0, 0, 0.3461], ["Ca", "2h", 0.5, 0.5, 0.1727], ["Y", "1d", 0.5, 0.5, 0.5]], "relaxed_in": "r²SCAN", "before_relaxation": {"source": "a calculated one from the Alexandria database", "space_group": "P4/mmm", "cell": {"a": 3.825, "c": 16.403}, "sites": [["Ca", "1a", 0, 0, 0], ["Ca", "2g", 0, 0, 0.345], ["Ca", "2h", 0.5, 0.5, 0.1721], ["Y", "1d", 0.5, 0.5, 0.5]]}}, "notes_on_the_results": {"notes": ["The relaxed crystal is itself among the listed phases, one from Alexandria.", "In its magnetic order, a distortion shifts atoms by up to 0.08 Å, which is averaged out in the structure that is given."]}, "run_times": {"relaxation_and_ground_state": ["The learned potential PET-MAD, first guess at the structure, which DFT may not use (6 atoms): 9 s on 4 vCPUs (Intel Xeon).", "r²SCAN single point, 9 runs: from 8 s (6 atoms, 243 k-points, light settings) to 25 s (12 atoms, 100 k-points, spin-polarised, light settings) on 4 vCPUs (AMD EPYC), summing to 2.9 min.", "r²SCAN single point, 4 runs (spin-polarised, light settings): from 13 s (12 atoms, 128 k-points) to 44 s (24 atoms, 64 k-points) on 16 vCPUs (AMD EPYC), summing to 1.9 min.", "r²SCAN relaxation, 6 runs (spin-polarised): from 32 s (6 atoms, 196 k-points, 5 steps) to 2.6 min (24 atoms, 128 k-points, 3 steps) on 16 vCPUs (AMD EPYC), summing to 6.2 min.", "r²SCAN single point with band energies (24 atoms, 128 k-points, bands at 82 k-points, spin-polarised): 3.6 min on 16 vCPUs (AMD EPYC).", "Together these used 3.3 vCPU-hours."]}}